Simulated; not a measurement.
{"formula": "Cs2Sr2SbP", "space_group": "P4mm", "property": "spin–orbit splittings at the band edges", "method": {"name": "r²SCAN with spin–orbit coupling", "program": "dft", "known_error": "In our tests on 11 semiconductors with no atom heavier than tellurium, r²SCAN's split-off energies were typically 5% under the measured ones (in Carrier and Wei, arXiv:cond-mat/0403409), while its gaps are usually too narrow, and its spin splittings have had only one test against measurement (Sakano et al., arXiv:1205.3005)."}, "notes": ["The bands, and so the gap, were made self-consistent with spin–orbit coupling, with no atom moved.", "The remaining notes are on the crystal's structure and ground state.", "The gap in r²SCAN+rVV10 is typically 20 to 30% too narrow, by our tests."], "values": {"r²SCAN_gap_without_the_coupling_eV": 1.77, "r²SCAN_gap_with_the_coupling_eV": 1.71, "valence_top_at": "Γ", "conduction_bottom_at": "Γ", "valence_spin_splitting_meV": 0, "valence_spin_splitting_coefficient_α_eV_Å": "under 0.05", "conduction_spin_splitting_meV": 0, "conduction_spin_splitting_coefficient_α_eV_Å": "under 0.05"}, "structure": {"cell": {"a": 5.487, "c": 8.48}, "sites": [["Cs", "1a", 0, 0, 0], ["Cs", "1b", 0.5, 0.5, 0.2481], ["Sr", "2c", 0.5, 0, 0.6466], ["Sb", "1a", 0, 0, 0.4327], ["P", "1b", 0.5, 0.5, 0.8105]], "relaxed_in": "r²SCAN+rVV10", "starting_structure": "a calculated one from the Open Quantum Materials Database"}, "ground_state": {"method": "r²SCAN+rVV10", "program": "dft", "energy_above_hull_meV_per_atom": 20, "magnetic_order": "none"}, "notes_on_the_results": {"notes": ["Without the coupling, neither edge is a threefold level that lies clear of the other bands, so no split-off energy is given.", "Spins at the valence edge: the band's two branches lie within 1 meV of each other. Near Γ they have no splitting that is linear in k, or one with a coefficient under 0.05 eV Å. The fit gives about 0.026, which is too small to be resolved here.", "Spins at the conduction edge: the band's two branches lie within 1 meV of each other. Near Γ they have no splitting that is linear in k, or one with a coefficient under 0.05 eV Å. The fit gives about 0.007, which is too small to be resolved here."]}, "run_times": {"this_property": ["r²SCAN single point, 2 runs (6 atoms): 8 s (36 k-points) and 13 s (150 k-points) on 4 vCPUs (Intel Xeon).", "r²SCAN single point with band energies, 2 runs (6 atoms, 36 k-points): 12 s (bands at 6 k-points) and 23 s (bands at 43 k-points) on 4 vCPUs (Intel Xeon).", "r²SCAN+SOC single point with band energies (6 atoms, 36 k-points, with a search for the band edges over many further k-points): 39 s on 16 vCPUs (Intel Xeon).", "Together these used 14 vCPU-minutes."]}}